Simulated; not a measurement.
{"material": "amorphous Ni₆₀Zr₂₆Al₁₄", "family": "amorphous metals", "design": {"base": "Ni", "second": "Al", "second_percent": 14, "third": "Zr", "third_percent": 26, "fourth": null, "fourth_percent": 0}, "nominal_atomic_percent": {"Al": 14.0, "Ni": 60.0, "Zr": 26.0}, "method": "One cell of this glass, which learned potentials quenched from the melt and DFT then relaxed. One cell's values scatter about the glass's. So fast a quench leaves more disorder than a real glass has, and the composition may really crystallise or unmix. VASP then calculated the cells in r²SCAN at one k-point, without spin. A cell counts as relaxed if no force is over 0.15 eV/Å. For the moduli, our DFT code relaxed the atoms of this cell further, to a tolerance of 0.01 eV/Å, in r²SCAN at one k-point, at VASP's volume and with spin treated as in VASP. No atom moved by more than 0.03 Å. Our DFT code then relaxed the atoms again under each of six strains, at ±1%. A cell gives no moduli if an atom then moves by over 0.15 Å. One k-point is coarse for a metal, so a finer mesh could move the moduli either way. The moduli are Voigt's averages, an upper bound. Neighbours are counted within the mean of their solid-angle shells, and their means are over the atoms. The mean bond length averages each kind of bond's median. The formation energy is from the elements' crystals and molecules, whose runs had their own cutoff and k-meshes, with no correction.", "check_against_measurements": {"summary": "Against measurements on amorphous metals, this method's mean error, and its root-mean-square error in a change, were: density 3% high and 9% (31 cases); Young's modulus 9% low and 17% (58 cases, and 2 with no value). Over amorphous materials of all sorts, they were 1% high and 2% for 50 bond lengths, and 1% high and 13% for 53 coordination numbers. No formation energy or thermal conductivity was compared. Magnetisations were compared almost only for alloys rich in Fe, Co and Ni. The spins start parallel, so a dilute alloy can keep a moment here and really be no ferromagnet, as Co₄₅Y₅₅ did, with 0.12 T. Moduli for which DFT relaxed the atoms under strain, as here, weren't compared with measurements. In those that were, a learned potential proposed how the atoms shift, which relaxes them less fully, and so gives stiffer values. So this record's method is probably further below measured moduli, on average, than that comparison shows.", "properties": {"density": {"bar": "missed, with an error in a change of 9%, against a bar of 5.5% and 80% for predicting no change", "least_change_taken_as_resolved": "10%"}, "Young's modulus": {"bar": "unchecked", "least_change_taken_as_resolved": "22%"}}}, "atoms_in_the_cell": {"Al": 14, "Ni": 60, "Zr": 26}, "density_g_per_cm3": 7.401, "youngs_modulus_gpa": 94.772, "mean_coordination": 11.88, "mean_bond_length_angstrom": 2.696, "formation_energy_ev_per_atom": -0.389, "bulk_modulus_gpa": 157.205, "shear_modulus_gpa": 33.859, "failures": [], "structure_from_the_learned_potential": {"cubic_cell_side_angstrom": 11.239, "positions_angstrom": {"Al": [[4.171, 7.397, 5.375], [6.082, 0.119, 11.084], [1.586, 7.032, 4.286], [7.849, 7.547, 0.088], [2.111, 4.385, 0.951], [6.997, 7.858, 5.585], [0.052, 6.953, 6.575], [6.564, 5.199, 9.599], [7.899, 3.859, 5.844], [11.131, 10.337, 10.962], [7.676, 4.562, 2.701], [0.873, 4.466, 7.55], [9.655, 11.204, 5.596], [3.868, 8.983, 9.481]], "Ni": [[4.184, 5.284, 4.482], [7.644, 1.328, 9.561], [0.908, 4.007, 10.038], [1.651, 2.102, 1.219], [6.14, 10.62, 8.831], [10.734, 7.682, 2.928], [0.435, 9.092, 4.813], [8.2, 1.815, 4.811], [4.317, 1.944, 6.884], [8.989, 7.487, 7.054], [2.952, 9.581, 4.458], [6.25, 0.855, 2.105], [8.97, 6.33, 1.912], [6.317, 5.484, 0.79], [0.199, 1.506, 10.526], [8.521, 4.989, 11.23], [4.347, 1.74, 0.843], [3.446, 8.164, 0.502], [8.003, 2.272, 2.576], [1.059, 10.375, 8.898], [9.784, 5.032, 7.075], [7.25, 9.712, 1.415], [1.726, 6.74, 1.624], [4.274, 7.371, 7.786], [10.588, 9.366, 7.014], [4.513, 4.262, 10.847], [7.126, 3.408, 8.27], [2.955, 2.465, 3.06], [11.21, 5.312, 2.679], [2.453, 6.026, 6.6], [3.615, 11.159, 8.45], [9.296, 8.841, 5.078], [6.551, 5.506, 4.747], [7.986, 9.778, 7.114], [5.321, 9.104, 4.192], [5.01, 6.768, 10.396], [0.551, 0.109, 6.639], [2.274, 4.925, 3.244], [8.111, 9.959, 10.215], [9.653, 3.787, 3.812], [8.435, 8.37, 2.934], [5.611, 3.174, 5.073], [7.425, 5.752, 7.214], [3.96, 5.956, 1.323], [3.573, 7.629, 2.981], [3.074, 3.881, 8.356], [1.279, 8.322, 10.59], [8.946, 2.249, 7.388], [2.783, 0.257, 2.272], [5.784, 8.942, 10.952], [2.717, 2.647, 10.478], [10.045, 1.315, 3.388], [2.903, 0.208, 6.16], [0.123, 6.22, 8.924], [0.21, 0.379, 1.628], [9.762, 8.837, 0.952], [8.81, 6.196, 9.158], [10.153, 10.134, 3.137], [0.717, 3.071, 3.455], [0.434, 4.974, 5.097]], "Zr": [[6.847, 1.086, 6.82], [4.905, 3.828, 2.468], [4.621, 9.913, 1.903], [6.733, 7.997, 8.622], [10.364, 3.19, 1.318], [9.753, 3.613, 9.385], [1.151, 0.384, 4.174], [1.346, 9.193, 2.069], [4.943, 2.145, 9.286], [2.637, 0.017, 10.911], [10.758, 2.597, 5.788], [4.584, 0.833, 4.264], [8.883, 0.345, 0.996], [5.038, 4.879, 7.015], [1.65, 1.731, 8.267], [9.212, 6.228, 4.601], [5.029, 9.876, 6.626], [10.891, 6.286, 0.209], [2.645, 6.166, 9.669], [7.44, 10.523, 3.978], [7.061, 2.933, 0.223], [6.136, 7.103, 2.734], [2.059, 8.899, 6.995], [10.076, 8.41, 9.242], [2.689, 3.373, 5.475], [9.834, 0.239, 8.596]]}}, "structure_relaxed_by_dft": {"cubic_cell_side_angstrom": 11.205, "positions_angstrom": {"Al": [[4.227, 7.366, 5.375], [6.044, 0.074, 10.995], [1.647, 6.997, 4.267], [7.88, 7.466, 0.194], [2.016, 4.476, 0.853], [7.004, 7.907, 5.646], [0.104, 6.944, 6.582], [6.467, 5.16, 9.588], [7.867, 3.857, 5.852], [11.155, 10.334, 10.929], [7.334, 4.355, 3.092], [0.902, 4.462, 7.481], [9.592, 0.007, 5.607], [3.823, 8.981, 9.457]], "Ni": [[4.206, 5.338, 4.289], [7.67, 1.336, 9.578], [0.891, 4.006, 9.973], [1.659, 2.144, 1.198], [6.297, 10.604, 8.768], [10.725, 7.603, 2.894], [0.445, 9.036, 4.798], [8.055, 1.819, 4.744], [4.35, 2.055, 6.853], [9.0, 7.446, 7.078], [2.943, 9.594, 4.405], [6.27, 0.802, 2.055], [8.775, 5.911, 2.01], [6.296, 5.457, 0.841], [0.2, 1.493, 10.469], [8.492, 4.939, 11.105], [4.358, 1.661, 0.799], [3.442, 8.176, 0.525], [8.023, 2.197, 2.496], [1.114, 10.323, 8.862], [9.762, 4.994, 7.0], [7.247, 9.665, 1.388], [1.713, 6.765, 1.636], [4.283, 7.359, 7.773], [10.552, 9.338, 6.98], [4.417, 4.323, 10.797], [7.151, 3.393, 8.247], [2.85, 2.371, 3.112], [11.173, 5.268, 2.637], [2.49, 6.02, 6.529], [3.734, 0.014, 8.475], [9.301, 8.793, 5.039], [6.485, 5.65, 4.921], [7.982, 9.763, 7.057], [5.29, 9.181, 4.281], [4.901, 6.735, 10.351], [0.551, 0.107, 6.639], [2.225, 4.848, 3.182], [8.159, 9.899, 10.22], [9.556, 3.788, 3.752], [8.481, 8.23, 2.819], [5.645, 3.234, 4.865], [7.404, 5.721, 7.258], [3.928, 5.976, 1.353], [3.606, 7.653, 3.001], [3.092, 3.929, 8.326], [1.292, 8.34, 10.642], [8.942, 2.182, 7.309], [2.811, 0.24, 2.268], [5.775, 8.841, 10.948], [2.708, 2.678, 10.436], [9.997, 1.292, 3.409], [2.964, 0.242, 6.177], [11.089, 6.045, 8.879], [0.244, 0.417, 1.654], [9.799, 8.837, 0.908], [8.707, 6.205, 9.177], [10.14, 10.086, 3.121], [0.651, 3.033, 3.427], [0.412, 5.011, 5.06]], "Zr": [[6.787, 1.114, 6.803], [4.67, 3.753, 2.286], [4.646, 9.87, 1.935], [6.728, 7.966, 8.659], [10.303, 3.218, 1.27], [9.737, 3.55, 9.309], [1.162, 0.358, 4.201], [1.328, 9.203, 2.089], [4.985, 2.228, 9.289], [2.641, 0.05, 10.891], [10.737, 2.624, 5.718], [4.599, 0.847, 4.276], [8.909, 0.321, 0.955], [5.019, 4.863, 6.925], [1.687, 1.744, 8.206], [9.163, 6.227, 4.603], [5.029, 9.837, 6.711], [10.794, 6.314, 0.285], [2.493, 6.199, 9.537], [7.49, 10.41, 3.9], [7.041, 2.927, 0.289], [6.173, 7.099, 2.807], [2.087, 8.95, 6.894], [10.089, 8.374, 9.257], [2.706, 3.424, 5.411], [9.822, 0.206, 8.594]]}}, "run_times": ["tight r²SCAN relaxation in our DFT code, 6 runs (100 atoms): 28 to 100 s each on 16 vCPUs (AMD EPYC, Intel Xeon).", "r²SCAN relaxations in our DFT code at a strain of each sign, 26 runs (100 atoms): 53 to 164 s each on 16 vCPUs (AMD EPYC, Intel Xeon)."]}